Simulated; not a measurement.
{"film": "amorphous Sn–Zn oxide (Sn:Zn = 1:2)", "defect": "one added H", "series": "Added H atoms in amorphous Sn–Zn oxide (Sn:Zn = 1:2), from site to site", "method": "Plane-wave PAW DFT in our DFT code, at the one k-point (¼, ¼, ¼) and at the film's own fixed lattice. r²SCAN found the structures, with the middle of a smooth cutoff at 330 eV in the searches and then at 540 eV. HSE06, DD-PBE0 and HISS are single points at those structures, at 510 eV. DD-PBE0 has 1/ε∞ = 0.269 of exact exchange, by the film's calculated ε∞, and HISS is a double range-separated hybrid. An even number of electrons was relaxed without spin, and then tested for a lower magnetic state in r²SCAN, but in the hybrids only at saddles with a narrow gap. \"HSE06, relaxed\" is no single point, but has each structure converged again in HSE06. At each charge DFT relaxed starting structures about the site, and for a full shell that stayed there a learned potential proposed more. The lowest form at the site was taken, which needn't be the lowest in the cell. Where hops were searched, it then settled, step by step, into any lower minimum that it reaches with its electrons kept, either over less than 0.2 eV or, if that minimum is no hop away, by a way no higher than its lowest hop. Values are for the settled form unless they say otherwise. H was searched throughout one sphere, of radius 3.5 Å about an O, so its forms lie at different places. At +1 it's a hydroxyl. At −1 it was searched as H⁻ on metal, and separately as a hydroxyl beside two electrons that metals trap within 4.2 Å of the H, and a level takes the lower of those in each method unless it says otherwise. That second search mostly began by drawing two metals together as the O between them made way, or by making room for a lone pair on any Sn, Sb or Ge. It had no learned potential, hops or settling, so how fast its form arises is unknown, and charge 0 wasn't started from it. A formation energy has the Fermi level at the conduction edge, counts O from ½O₂ and H from ½H₂ at rest, and has Kumagai and Oba's correction for a charge's images. A level (q/q′) is the Fermi level at which those charges tie. Levels are counted from the same method's conduction edge in the perfect cell, with its atoms at rest, so a negative one is in the gap and a positive one in the band. That edge is at Γ, from a 2×2×2 mesh. Electrons that spread over more than a quarter of the atoms are the band's, and give no value. Atoms' shares and charges, lengths and harmonic wavenumbers are r²SCAN's. A free energy adds the ideal gas and three modes for each atom that comes or goes, and no other change in the film's vibrations or edges. To see whether the glass itself had relaxed, each full shell's form was undone, with any missing O put back in the best of up to 25 holes. A form one hop away wasn't, and may include such a gain. It's the end of one of the lowest few hops, and others may end lower. A metal counts as bonded to O and to H within 2.6 and 2.35 Å for Sn and 2.5 and 2.25 Å for Zn. A bond to O is broken or made if it passes that by 0.15 Å on both sides. Coordinates are in Å from the O, the vacant site, the H or the middle of two H.", "film's_making": "The film is modelled by 6 cubic and periodic cells of 154 atoms, with no surface and no hydrogen of their own. They're fully oxidised (Sn at +4, Zn at +2), so no cation dopes them, and they have no carriers. A learned potential cooled each from a melt, at 30 K/ps from 1,900 to 700 K, at no pressure. Its cations began mixed at random, and cells so small can't show whether they would separate. 1 more of this film's cells was dropped for beginning to crystallise. r²SCAN relaxed the cells to zero pressure, though a cube keeps a shear stress, mostly of 1 to 2 GPa, and aged them: it put a vacancy (neutral, and +2) or a proton at each O, or a hydride beside each metal atom, relaxed, undid that and relaxed again, and kept forms that were over 0.04 eV lower with no O–O or metal–metal bond. A wider search can still find lower ones. A sputtered or ALD film isn't made so, and its structure may differ.", "known_errors": "A random sample of defects was repeated, across some tens of amorphous oxides of In or Sn with various other cations. At the same structures, 34 r²SCAN levels differed in VASP by 0.03 eV, and 70 formation energies by 0.05 (root mean squares; 2 and 4% of the gap). From each method's conduction edge, 136 levels lay on average 0.53 eV higher in r²SCAN than in the RPA with G₀W₀'s edge, and 0.38 higher in HSE06 (20 and 14% of G₀W₀'s gap). DD-PBE0's and HISS's differed from the RPA's by 2 and 4% of it (root mean squares), though their gaps are 19 and 23% wider. None of those was a one-electron level, or that of a hydroxyl's own search. At 16 sites in ten oxides with other cations than In, Ga and Zn, about 50% more starts were added to r²SCAN's search for a hydroxyl at −1. Fourteen kept their energy within 0.05 eV. One came out 0.09 eV higher, and one 0.74 lower, which lowers its level by about a third of r²SCAN's gap. The following tests are of the same methods in amorphous In–Ga–Zn oxides. At 34 sites r²SCAN's search was repeated with twice the effort and another seed. Of their 60 forms, 49 kept their energy within 0.05 eV. Seven came out lower, by up to 0.4 eV (about 30% of r²SCAN's gap), and four higher, by up to 0.75. Forms in five compositions were relaxed again in cells eight times as large, in r²SCAN at the lower cutoff and with no new search. Some bare vacancies then gave their electrons to the band, and fell by 0.4 to 1.5 eV (30% of r²SCAN's gap or more), so the small cell can hold forms that a film wouldn't. They were all three neutral ones whose filled level lay within 0.3 eV of the conduction edge, three of 13 from there to 0.7, and seven of nine at +1 within 0.6, but none of 13 deeper forms. With electrons kept at the defect, 39 levels moved by 0.05 eV (root mean square; 4% of that gap), and 81 formation energies by 0.06, but 20 others, in which more than five atoms move over 0.5 Å, by 0.18 (15%). Those tests were made before the hydroxyl was searched at −1. With about twice the starts its energy stayed within 0.05 eV at 17 of 24 sites, fell at six, by up to 0.3 eV (about 25% of r²SCAN's gap), and rose at one, by 0.4. A site then also starts from the whole cell's other minima, which lowered about one in eight, by a median of 0.3 eV and up to 1.2. Others may be missed by as much. In cells eight times as large, 20 forms with two electrons trapped beside one H were relaxed again too. Five of the nine whose filled level lay over r²SCAN's conduction edge or within 0.3 eV of it gave them to the band, but none of 11 deeper ones. With their electrons kept, their levels moved by 0.05 eV (root mean square; 3% of r²SCAN's gap). With the hydroxyl, 13 r²SCAN levels differed in VASP by 0.02 eV (2% of the gap), and 11 lay on average 0.57 eV over the RPA's, HSE06's 0.36 over, DD-PBE0's 0.04 under and HISS's 0.06 over (19, 12, 1 and 2% of G₀W₀'s gap). The correction for images puts its whole charge at the H, which by a model of two point charges lowers its level by about 0.02 eV.", "lab_check": "Nothing that this method gives for defects in this film has been checked against measurements. Against six measured amorphous oxides with Sn or Mg, HSE06's gaps were on average 31% too narrow, and HISS's and DD-PBE0's 12 and 15% off (root mean squares). What follows is of the same method in oxides of In, Ga and Zn alone. We found no measured thermodynamic level or formation energy of this defect in an amorphous film, so those and their trends with composition are unchecked. r²SCAN and HSE06 make H a shallow donor in crystalline ZnO, In₂O₃ and β-Ga₂O₃, as H or muonium is observed to be, while DD-PBE0 and HISS put its (+1/−1) level 0.3 eV under β-Ga₂O₃'s conduction edge. In dense amorphous InGaZnO₄ each method makes the lowest H⁺ stabler than the lowest H⁻ up to the conduction edge, in all eight cells, and in HSE06 no neutral atom was stable at any of 58 sites, as measured carriers and muons imply. A hydroxyl beside two trapped electrons, which was searched after that check, is stabler than the cell's lowest H⁺ at the edge in one of them in DD-PBE0 and HISS, and in none in r²SCAN or HSE06. With no bar set, H⁻'s filled level there (at the 50 or so sites where it stood out from the valence band) was on average 27% shallower in HSE06 than a measured state that grows with H but may be OH's, and 3 to 6% deeper in HISS and DD-PBE0. Five of hydrogen's harmonic wavenumbers in crystalline ZnO and In₂O₃ were 5.3% from measured ones in r²SCAN (root mean square, with the stretches' anharmonicity taken out), which just misses our bar of 5%. HSE06's gap of amorphous InGaZnO₄ is 21% under measured ones, and DD-PBE0's and HISS's are 8 to 9% over.", "cell": {"atoms": "Sn22 Zn44 O88", "side_Å": 12.43, "film's_density_g/cm³": 5.98}, "site": "cell 3, site 112, an O that was chosen at random, apart from its cell's others", "cell's_gap_eV": {"r²SCAN": 1.36, "HSE06": 2.47, "DD-PBE0": 3.35, "HISS": 3.37, "HSE06, relaxed": 2.56}, "calculated_static_permittivity_in_the_correction": 14.5, "charges": [{"charge": "+1", "starting_structures": "58, of which 21 went to another place or bonding", "hydrogen_is": "a hydroxyl", "hydrogen": [{"nearest_O_Å": 1.027, "next_O_Å": 1.53, "between_those_O_Å": 2.54, "nearest_O's_metals": "Zn at 1.92 Å (4 O), Sn at 2.01 Å (6 O)", "Bader_charge_e": 0.65}], "from_the_chosen_site_Å": 1.13, "film's_change": {"furthest_move": "Zn by 1.78 Å", "move_over_0.5_Å": "3 Zn and 1 O", "bonds_broken": "4 Zn–O", "bonds_made": "5 Zn–O"}, "atoms_within_3.5_Å_xyz": "H 0.00 0.00 0.00; O 0.23 0.51 -0.86; O -0.17 -1.01 1.13; Zn 0.02 -2.63 0.07; Zn -1.96 -0.79 1.58; Sn 1.21 -0.50 -2.29; O -0.85 2.21 1.35; Zn -0.33 2.12 -1.75; Zn 1.52 -1.00 2.15; O 1.44 -2.17 -1.19; O -2.90 0.18 0.02; Zn -0.39 1.27 2.98; O 3.05 -0.33 1.17; O 2.02 2.35 1.13; Zn 3.08 1.21 -0.03; O -1.53 -2.69 -1.22", "H's_wavenumbers_cm⁻¹": [2525, 1202, 982], "formation_energy_eV": {"r²SCAN": -0.71, "HSE06": -0.6, "DD-PBE0": -0.25, "HISS": -0.36, "HSE06, relaxed": -0.55}, "of_which_the_images'_correction_in_r²SCAN_eV": 0.06, "to_add_for_a_free_energy_eV": {"for its H, against 0.05 bar of H₂": {"100 °C": 0.41}}}, {"charge": "0", "searched_without": "any start from the hydroxyl beside trapped electrons, which with one electron may be a form too, and the lowest", "starting_structures": "2, of which 2 gave electrons to the conduction band", "no_form": "r²SCAN found none here, and the hybrids weren't tried."}, {"charge": "−1", "searched_as": "H⁻ on metal", "starting_structures": "45, of which 8 went to another place or bonding and 12 gave electrons to the conduction band", "hydrogen_is": "H on metal", "hydrogen": [{"nearest_O_Å": 2.371, "its_metals": "Zn at 1.69 Å (3 O), Sn at 1.91 Å (5 O)", "Bader_charge_e": -0.44}], "from_the_chosen_site_Å": 2.61, "film's_change": {"furthest_move": "O by 1.21 Å", "move_over_0.5_Å": "1 O", "bonds_broken": "1 Zn–O", "bonds_made": "1 Zn–O"}, "atoms_within_3.5_Å_xyz": "H 0.00 0.00 0.00; Zn 1.05 -1.32 0.13; Sn -1.28 0.92 1.07; O 0.98 0.78 -2.01; O -0.52 -0.46 2.29; O -2.08 1.34 -0.87; O -0.15 2.59 0.35; Zn -0.34 2.16 -1.58; O -1.73 -1.98 -0.79; Zn -2.17 -0.35 -1.71; O 1.07 -1.98 -1.78; O 2.90 -0.47 -0.13; O -2.91 -0.45 1.39; O 1.03 -2.79 1.39; Zn 1.17 -0.27 3.11; Zn 1.53 2.77 1.34; Sn 2.93 1.00 -1.62; O -0.94 -1.05 -3.20", "H's_wavenumbers_cm⁻¹": [1495, 1083, 587], "highest_filled_Kohn–Sham_level_with_over_8%_on_H,_where_near_or_over_the_valence_edge_eV": {"r²SCAN": -0.97, "HSE06": -1.95, "DD-PBE0": -2.81, "HISS": -2.79, "HSE06, relaxed": -1.99}, "formation_energy_eV": {"r²SCAN": 1.83, "HSE06": 1.72, "DD-PBE0": 1.33, "HISS": 1.37, "HSE06, relaxed": 1.67}, "of_which_the_images'_correction_in_r²SCAN_eV": 0.1, "a_lower_form_one_hop_away": {"hop": "H moves among the metals", "barrier_in_r²SCAN_eV": 0.51, "formation_energy_eV": {"r²SCAN": 1.57, "HSE06": 1.44, "DD-PBE0": 1.05, "HISS": 1.05, "HSE06, relaxed": 1.38}}, "to_add_for_a_free_energy_eV": {"for its H, against 0.05 bar of H₂": {"100 °C": 0.31, "250 °C": 0.43}}}, {"charge": "−1", "searched_as": "a hydroxyl beside two trapped electrons", "starting_structures": "118, of which 16 went to another place or bonding and 73 gave electrons to the conduction band", "hydrogen_is": "a hydroxyl", "hydrogen": [{"nearest_O_Å": 0.969, "next_O_Å": 2.26, "between_those_O_Å": 2.85, "nearest_O's_metals": "Zn at 2.07 Å (4 O), Zn at 2.11 Å (4 O), Sn at 2.25 Å (4 O)", "Bader_charge_e": 0.57}], "trapped_electrons": {"of_the_highest_filled_level": "Sn with 4 O has 28% (and gains 0.99 e)"}, "from_the_chosen_site_Å": 2.58, "film's_change": {"furthest_move": "O by 1.34 Å", "move_over_0.5_Å": "1 O and 1 Zn", "bonds_broken": "1 Sn–O and 2 Zn–O", "bonds_made": "3 Zn–O"}, "atoms_within_3.5_Å_xyz": "H 0.00 0.00 0.00; O 0.57 0.78 -0.11; O -2.23 0.33 0.22; Zn 1.84 -0.36 -1.35; O 1.62 -1.78 -0.03; Zn 1.76 0.83 1.58; Sn -1.09 2.25 -0.49; O -1.11 -0.80 -2.20; Zn -1.84 -0.30 2.00; Zn -2.24 -1.42 -0.81; Zn 0.13 -2.61 0.93; O -0.56 -1.56 2.41; O -1.79 -2.89 0.29", "H's_wavenumbers_cm⁻¹": [3688, 873, 710], "trapped_electrons'_Kohn–Sham_level_eV": {"r²SCAN": -0.32, "HSE06": -0.99, "DD-PBE0": -1.8, "HISS": -1.56, "HSE06, relaxed": -1.04}, "formation_energy_eV": {"r²SCAN": 0.91, "HSE06": 0.72, "DD-PBE0": 0.35, "HISS": 0.47, "HSE06, relaxed": 0.68}, "of_which_the_images'_correction_in_r²SCAN_eV": 0.09, "to_add_for_a_free_energy_eV": {"for its H, against 0.05 bar of H₂": {"100 °C": 0.44}}, "relaxed_at_+1,_in_r²SCAN_at_the_lower_cutoff": {"over_the_form_given_at_+1_eV": 0.38, "film's_furthest_atom_from_its_first_place_Å": 0.26}}], "level_(+1/−1)_from_the_conduction_edge_eV": {"r²SCAN": 0.81, "HSE06": 0.66, "DD-PBE0": 0.3, "HISS": 0.41, "HSE06, relaxed": 0.62}, "that_level_with_each_form_at_−1_eV": {"searched as H⁻ on metal": {"r²SCAN": 1.27, "HSE06": 1.16, "DD-PBE0": 0.79, "HISS": 0.86, "HSE06, relaxed": 1.11}, "searched as a hydroxyl beside two trapped electrons": {"r²SCAN": 0.81, "HSE06": 0.66, "DD-PBE0": 0.3, "HISS": 0.41, "HSE06, relaxed": 0.62}}, "that_level_with_the_lower_forms_one_hop_away_eV": {"r²SCAN": 0.81, "HSE06": 0.66, "DD-PBE0": 0.3, "HISS": 0.41, "HSE06, relaxed": 0.62}, "stable_charge_at_the_conduction_edge,_before_any_hop": {"r²SCAN": "+1", "HSE06": "+1", "DD-PBE0": "+1", "HISS": "+1", "HSE06, relaxed": "+1"}, "those_methods_agree_on_it": true, "repeats": [{"method": "Exact exchange with RPA correlation in our DFT code, on r²SCAN's orbitals, with a screening cutoff of 200 eV and at the same k-point and structures. The program warns of so coarse a mesh, but in one InGaZnO₄ cell a 2×2×2 one moved a level and two barriers by under 0.01 eV (about 1% of a barrier). The gap and the edge are G₀W₀'s, on r²SCAN, with a 2×2×2 mesh and a screening cutoff of 100 eV, and the images' correction is r²SCAN's.", "cell's_gap_eV": 2.85, "level_(+1/−1)_with_the_first_form_at_−1,_from_the_conduction_edge_eV": 0.71}], "notes": ["At charge +1, the film doesn't go back once the defect is undone, but in r²SCAN stays 0.92 eV over where it began."], "note_on_the_runs": "A run of rough relaxations has up to four, with the time of all and the steps of the longest.", "run_times": ["rough r²SCAN relaxations of a search, in our DFT code, 65 runs (154 to 155 atoms): 66 to 4,428 s each on 4 vCPUs (AMD EPYC, Intel Xeon).", "relaxations with a learned potential, and not DFT, 2 runs (155 atoms): 5 to 6 s each on one shared H100.", "r²SCAN relaxation and single point, in our DFT code, 5 runs (154 to 155 atoms): 145 to 865 s each on 8 vCPUs (AMD EPYC, Intel Xeon).", "single points in HSE06, DD-PBE0, HISS, with the search for lower states, in our DFT code, 4 runs (154 to 155 atoms): 40 to 65 s each on one H100.", "HSE06 relaxation and single point, in our DFT code, 4 runs (154 to 155 atoms): 23 to 29 s each on one H100.", "r²SCAN force constants by finite differences, in our DFT code, 3 runs (155 atoms): 397 to 880 s each on 8 vCPUs (AMD EPYC, Intel Xeon).", "the molecule H₂ in each method, in our DFT code (2 atoms): 237 s on 8 vCPUs (Intel Xeon).", "single point with r²SCAN, then GW, in our DFT code (154 atoms): 42 s on one H100.", "single point with r²SCAN, then the RPA, in our DFT code, 2 runs (155 atoms): 77 to 82 s each on one H100.", "single points in r²SCAN, HSE06, DD-PBE0, HISS, with the search for lower states, in our DFT code (154 atoms): 2,688 s on 32 vCPUs (Intel Xeon).", "single points in HSE06, with the search for lower states, in our DFT code (154 atoms): 1,592 s on 32 vCPUs (Intel Xeon)."]}